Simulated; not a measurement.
{"formula": "MgPtNbO6", "space_group": "P4_2nm", "property": "magnetocrystalline anisotropy and orbital moments", "method": {"name": "r²SCAN with spin–orbit coupling, by second variation with a local stand-in for r²SCAN's exchange–correlation kernel in the spins' response", "program": "dft", "known_error": "On 20 ferromagnetic metals in our tests, given their measured structures and orders, it had the measured easy direction for 15 and the anisotropy constant within a factor of two for 10, but another order can reverse its sign."}, "notes": ["These values belong to the calculated collinear order, which may well not be the real one, and another order would have others.", "The finest k-mesh has 1,728 points, with 117 empty bands and a smearing of 0.1 eV.", "An element's sites are numbered as they come in the structure.", "The remaining notes are on the crystal's structure and ground state.", "Without a U, r²SCAN can turn an insulating oxide or halide with moments into a metal.", "r²SCAN can give a metal moments that are too large, or that the real one lacks, and can choose the wrong order."], "structure": {"cell": {"a": 4.67, "c": 9.23}, "sites": [["Mg", "2a", 0, 0, 0], ["Pt", "2a", 0, 0, 0.3314], ["Nb", "2a", 0, 0, 0.6702], ["O", "4c", 0.1879, 0.1879, 0.4991], ["O", "4c", 0.1973, 0.1973, 0.1715], ["O", "4c", 0.2041, 0.2041, 0.8237]], "relaxed_in": "r²SCAN", "starting_structure": "a calculated one from the Alexandria database"}, "values": {"anisotropy_constant_MJ_per_m3": null}, "ground_state": {"method": "r²SCAN", "program": "dft", "energy_above_hull_meV_per_atom": 88, "magnetic_order": "ferromagnetic"}, "notes_on_the_results": {"notes": ["None of the figures below is given as a value, since it is an oxide or a halide that comes out as a metal, which is often false and then spoils the anisotropy.", "Spin–orbit coupling is added to the collinear state by second variation. In r²SCAN the spin moments within atomic spheres are Pt 0.28, O1 0.10, O2 0.13, O3 0.08 μB. The net spin moment gives μ₀M = 0.11 T.", "The spins come out lying in the plane at right angles to c. Along c they cost 4.75 meV per magnetic atom more, so K = −7.56 MJ/m³, to within about 1.28 from the k-points and their smearing.", "Orbital moments within atomic spheres, in second variation, with the spins along c and then along [110], and positive where parallel to the atom's spin: Pt 0.112 and 0.103; Nb 0.000 and 0.002; O1 0.019 and 0.007; O2 0.019 and 0.006; O3 0.009 and 0.013 μB.", "The remaining notes are on the crystal's structure and ground state.", "Spin–orbit coupling takes the ground state's density of states at the Fermi level from 0.27 to 0.48 per eV per atom.", "Spin–orbit coupling takes the ground state's largest spin moment from 0.28 to 0.19 μB."]}, "run_times": {"this_property": ["r²SCAN single point with force-theorem magnetic anisotropy, 2 runs (18 atoms, 216 k-points, spin-polarised): 57 s and 3.0 min (1,728-point k-mesh for the non-self-consistent bands) on 16 vCPUs (AMD EPYC).", "pymatgen, Ewald sums of magnetic dipoles: 1 s on 4 vCPUs (AMD EPYC).", "Together these used 64 vCPU-minutes."]}}